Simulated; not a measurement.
{"formula": "GeF2", "space_group": "C2/c", "property": "effective masses", "method": {"name": "r²SCAN+rVV10 without spin–orbit coupling or phonons, as the bare bands' conductivity masses, averaged over each edge's carriers at 300 K", "program": "The DFT code and BoltzTraP2 26.3.1", "known_error": "In our tests against HSE06 with spin–orbit coupling, r²SCAN's mean masses were 8% off for the electrons of 12 semiconductors and 13% off for the holes of nine, which were mostly too light."}, "notes": ["A carrier's mass is the harmonic mean over directions.", "The distance to the next band is the least at one k-point, among the states within 0.1 eV of the edge.", "Coordinates of k are in the reciprocal axes of the conventional cell.", "The remaining notes are on the crystal's structure and ground state.", "The gap of a halide in r²SCAN+rVV10 is typically 25 to 35% too narrow, by our tests."], "caution": "The crystal's structure or ground state is in some doubt; see the notes after the results.", "values": {"electron_mass_mₑ": 1.0, "electron_masses_by_direction_mₑ": {"at 12° from the normal to the ab plane": 0.71, "along b": 0.92, "at 12° from a": 2.2}, "electron_density_of_states_mass_mₑ": 1.2, "effective_density_of_conduction_states_at_300_K_per_cm3": 3.1e+19, "conduction_bottom_at": "zone-boundary point k = (1, 0, 0)", "distance_to_the_next_conduction_band_eV": 0.46, "hole_mass_mₑ": 1.5, "hole_masses_by_direction_mₑ": {"normal to the ab plane": 0.68, "along b": 2.1, "along a": 11}, "hole_density_of_states_mass_mₑ": 2.4, "effective_density_of_valence_states_at_300_K_per_cm3": 9.2e+19, "valence_top_at": "Γ", "distance_to_the_next_valence_band_eV": 1.53}, "structure": {"cell": {"a": 7.547, "b": 4.712, "c": 5.203, "beta": 96.57}, "sites": [["Ge", "4e", 0, 0.2125, 0.25], ["F", "8f", 0.1427, 0.0707, 0.624]], "relaxed_in": "r²SCAN+rVV10", "starting_structure": "a calculated one from the Alexandria database"}, "ground_state": {"method": "r²SCAN+rVV10", "program": "dft", "energy_above_hull_meV_per_atom": 39, "magnetic_order": "none"}, "notes_on_the_results": {"notes": ["The remaining notes are on the crystal's structure and ground state.", "Another structure of this formula, a measured one (COD 1528938) in space group P2_12_12_1, lies 18 meV per atom below the crystal."]}, "run_times": {"this_property": ["r²SCAN+rVV10 single point with band energies, 2 runs (6 atoms, 100 k-points): 8 s (bands at 160 k-points) and 10 s (bands at 258 k-points) on 4 vCPUs (AMD EPYC).", "r²SCAN+rVV10 single point with band energies, 3 runs (6 atoms, 100 k-points): from 5 s (bands at 293 k-points) to 6 s (bands at 320 k-points) on 16 vCPUs (AMD EPYC), summing to 16 s.", "BoltzTraP2, band interpolation and Boltzmann transport (6 atoms, 2 bands, 675 irreducible k-points): 12 s on 4 vCPUs (AMD EPYC).", "Together these used 6.3 vCPU-minutes."]}}